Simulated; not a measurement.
{"conductor": "Ru (hcp)", "boundary": "(10-11)[1-210] symmetric tilt boundary", "disorientation_deg": 58, "guest": "H", "series": ["The resistance that guests add to the (10-11)[1-210] symmetric tilt boundary of Ru (hcp)", "The resistance that H adds to conductors' grain boundaries"], "method": "Landauer transmission at zero bias between two semi-infinite perfect crystals, from plane-wave PAW DFT in our DFT code, in r²SCAN, PBEsol and LAK (the meta-GGA of Lebeda, Aschebrock and Kümmel), all on one structure. The junction's potential comes from a slab of 47 atoms, with about 15 Å or more of each crystal, k-points that span 38 Å or more, a Gaussian smearing of 0.1 eV and no search for lower electronic states. The program then solved that slab again with Fermi–Dirac occupations at 300 K, on k-points that it chose for an error of 1% in the resistance (392 inequivalent ones in r²SCAN, where the table of runs counts the first run's). Each crystal's potential comes from a bulk run of its own. The plane waves fade out smoothly around 510 eV in r²SCAN, 480 eV in PBEsol and 570 eV in LAK. The conductance per area, G, is averaged over the electrons' energies at 300 K, with the atoms at rest, and is summed over 1,936 inequivalent k-points in r²SCAN, which the program refined. With G₁ and G₂ the perfect crystals' ballistic conductances, the specific resistance is 1/G − (1/G₁ + 1/G₂)/2, a formula that takes the arriving electrons' directions to be randomised. 1 fΩ m² is 10⁻¹⁵ Ω m². Those sizes and methods are of the cell with 7.6 guests per nm². The clean boundary has the same cutoffs, in its own repeat.", "structure_found_by": "The clean boundary is flat, ordered and at 0 K. 1,969 trials on interatomic potentials, ranked by the learned potential PET-MAD, proposed its forms. r²SCAN relaxed the best in a periodic bicrystal, whose boundaries are about 14 Å apart, and this is the lowest that ended soundly, or the simplest that ties with it. It was then set between two perfect crystals at r²SCAN's lattice, which were held at the offset of that bicrystal's grains, and r²SCAN relaxed the 19 Å between them again, in a slab with about 7 Å or more of each. At 1.52 guests per nm², a learned potential proposed the guest's sites, r²SCAN relaxed 7 of them, and the lowest sound one was taken. Each denser cell starts from that site in a smaller repeat, with no new search, so it needn't be the lowest form at its coverage, and whether it would form wasn't calculated. Every cell was relaxed as a bicrystal with guests at one of its two boundaries, whose grains could part and slide, and then between perfect crystals as the clean one was. The guests are an ordered array, and not a random one. The dilute guest had no moment over 0.1 μB, so no cell has spin.", "tests": "On 15 ordered grain boundaries in 11 conductors, 25 Å of each crystal in the slab changed the resistance by at most 0.5%. Relaxing a region about 10 Å thicker around each of those boundaries changed its resistance by at most 2%. As a second code, SIESTA with TBtrans repeated 200 of our smaller ordered boundaries in PBEsol, on the same structures and by the same formula. Of those, 95 had a guest, and 183 were drawn at random. It gave no result on 2 more. Our DFT code's whole resistance differed from SIESTA's by a median 1.3%, and by at most 20%. In seven null tests, in which the guest was the host's own atom in a shaken supercell, the resistance came within 1.5% of the clean boundary's, and our margin for a real change is twice that. Without the refined run, what the guests add in the main method moved by a median 0.2% of the clean boundary's resistance, and by at most 3%, in 51 cells of 19 cases. A null test at copper's coherent twin was then 3.6% off, so without that run the margin is 7% at a boundary that reflects under a tenth.", "lab_check": "We found no usable measurement of what a known amount of an impurity adds to a boundary's resistance. On elemental metals' clean boundaries this method missed its lab check, as in earlier studies, since real polycrystals resisted up to several times as much.", "the_dilute_site": {"about": "In r²SCAN, PBEsol and RPBE, on r²SCAN's structures, scaled to each method's lattice, at a fixed length and at 0 K. A negative energy favours the boundary over the guest's lowest site in the bulk. In 20 tests, twice the area moved such an energy by about 0.04 eV on average (3 to 6% of the mean size), and by 0.2 eV at most. The lab check above isn't of these energies.", "sort": "an added atom", "distance_from_the_boundary's_plane_A": 1.86, "segregation_energy_eV": {"r²SCAN": -0.06, "PBEsol": -0.07, "RPBE": -0.06}}, "by_coverage": [{"guests_per_nm2": 1.52, "guests'_spacing_along_their_rows_and_between_those_A": [8.3, 7.9], "doubts": ["Some of these results are doubtful; see the notes after them."], "results": {"r²SCAN": {"specific_resistance_fOhm_m2": 0.296, "conductance_per_fOhm_m2": 1.096, "perfect_crystal's_ballistic_conductance_per_fOhm_m2": 1.62, "percent_of_channels_reflected": 32.5, "program's_estimate_of_the_k_sum's_error_in_the_conductance_percent": 0.7}, "PBEsol": {"specific_resistance_fOhm_m2": 0.295, "conductance_per_fOhm_m2": 1.093, "perfect_crystal's_ballistic_conductance_per_fOhm_m2": 1.61, "percent_of_channels_reflected": 32.3, "program's_estimate_of_the_k_sum's_error_in_the_conductance_percent": 0.7}, "LAK": {"specific_resistance_fOhm_m2": 0.3, "conductance_per_fOhm_m2": 1.093, "perfect_crystal's_ballistic_conductance_per_fOhm_m2": 1.63, "percent_of_channels_reflected": 32.8, "program's_estimate_of_the_k_sum's_error_in_the_conductance_percent": 0.7}}, "clean_boundary's_specific_resistance_fOhm_m2": {"r²SCAN": 0.284, "PBEsol": 0.283, "LAK": 0.287}, "added_resistance_fOhm_m2": {"r²SCAN": 0.013, "PBEsol": 0.012, "LAK": 0.013}, "added_as_percent_of_the_clean": {"r²SCAN": 5, "PBEsol": 4, "LAK": 5}, "agreement": "All 3 methods with a value have it raise the resistance, by 4% to 5%.", "in_r²SCAN": {"guest's_neighbours_within_1.25_times_its_shortest_bonds_A": {"Ru": [1.92, 1.92, 1.94, 1.94, 1.94, 2.16]}, "widening_over_the_clean_boundary_A": 0.02, "grains'_slide_from_the_start_A": 0.0, "largest_change_in_a_distance_under_3.5_A_from_the_start_A": 0.01, "guest's_Bader_charge_e": -0.23}, "notes_on_the_results": {"doubts": ["In LAK this cell or the clean one lacks the second, refined self-consistent run, so their difference is less sure."]}}, {"guests_per_nm2": 2.53, "guests'_spacing_along_their_rows_and_between_those_A": [6.3, 6.2], "results": {"r²SCAN": {"specific_resistance_fOhm_m2": 0.302, "conductance_per_fOhm_m2": 1.09, "perfect_crystal's_ballistic_conductance_per_fOhm_m2": 1.63, "percent_of_channels_reflected": 33.0, "program's_estimate_of_the_k_sum's_error_in_the_conductance_percent": 0.6}, "PBEsol": {"specific_resistance_fOhm_m2": 0.301, "conductance_per_fOhm_m2": 1.087, "perfect_crystal's_ballistic_conductance_per_fOhm_m2": 1.62, "percent_of_channels_reflected": 32.7, "program's_estimate_of_the_k_sum's_error_in_the_conductance_percent": 0.6}, "LAK": {"specific_resistance_fOhm_m2": 0.306, "conductance_per_fOhm_m2": 1.087, "perfect_crystal's_ballistic_conductance_per_fOhm_m2": 1.63, "percent_of_channels_reflected": 33.3, "program's_estimate_of_the_k_sum's_error_in_the_conductance_percent": 0.6}}, "clean_boundary's_specific_resistance_fOhm_m2": {"r²SCAN": 0.284, "PBEsol": 0.283, "LAK": 0.287}, "added_resistance_fOhm_m2": {"r²SCAN": 0.019, "PBEsol": 0.018, "LAK": 0.019}, "added_as_percent_of_the_clean": {"r²SCAN": 7, "PBEsol": 6, "LAK": 7}, "agreement": "All 3 methods with a value have it raise the resistance, by 6% to 7%.", "in_r²SCAN": {"guest's_neighbours_within_1.25_times_its_shortest_bonds_A": {"Ru": [1.91, 1.91, 1.93, 1.94, 1.94, 2.17]}, "widening_over_the_clean_boundary_A": 0.03, "grains'_slide_from_the_start_A": 0.01, "largest_change_in_a_distance_under_3.5_A_from_the_start_A": 0.07, "guest's_Bader_charge_e": -0.23}}, {"guests_per_nm2": 7.6, "guests'_spacing_along_their_rows_and_between_those_A": [2.7, 4.9], "results": {"r²SCAN": {"specific_resistance_fOhm_m2": 0.361, "conductance_per_fOhm_m2": 1.024, "perfect_crystal's_ballistic_conductance_per_fOhm_m2": 1.62, "percent_of_channels_reflected": 37.0, "program's_estimate_of_the_k_sum's_error_in_the_conductance_percent": 0.5}, "PBEsol": {"specific_resistance_fOhm_m2": 0.36, "conductance_per_fOhm_m2": 1.022, "perfect_crystal's_ballistic_conductance_per_fOhm_m2": 1.62, "percent_of_channels_reflected": 36.8, "program's_estimate_of_the_k_sum's_error_in_the_conductance_percent": 0.5}, "LAK": {"specific_resistance_fOhm_m2": 0.365, "conductance_per_fOhm_m2": 1.021, "perfect_crystal's_ballistic_conductance_per_fOhm_m2": 1.63, "percent_of_channels_reflected": 37.3, "program's_estimate_of_the_k_sum's_error_in_the_conductance_percent": 0.4}}, "clean_boundary's_specific_resistance_fOhm_m2": {"r²SCAN": 0.284, "PBEsol": 0.283, "LAK": 0.287}, "added_resistance_fOhm_m2": {"r²SCAN": 0.077, "PBEsol": 0.076, "LAK": 0.078}, "added_as_percent_of_the_clean": {"r²SCAN": 27, "PBEsol": 27, "LAK": 27}, "agreement": "All 3 methods with a value have it raise the resistance, by 27%.", "in_r²SCAN": {"guest's_neighbours_within_1.25_times_its_shortest_bonds_A": {"Ru": [1.92, 1.92, 1.94, 1.95, 1.95, 2.26]}, "widening_over_the_clean_boundary_A": 0.09, "grains'_slide_from_the_start_A": 0.03, "largest_change_in_a_distance_under_3.5_A_from_the_start_A": 0.12, "guest's_Bader_charge_e": -0.23}}], "the_boundary": {"about": "In r²SCAN, for the clean boundary in the periodic bicrystal. A bond joins atoms within 3.24 Å. An atom is disturbed if its neighbours lie, as a root mean square, over a tenth of the shortest bond from their places in either grain.", "lattice_constants_A": [2.704, 2.704, 4.262], "energy_J_m2": 0.591, "excess_volume_A3_per_A2": 0.06, "repeat's_area_A2": 13.2, "the_boundary's_plane_is": "a mirror", "disturbed_atoms_per_nm2": 15.2, "net_bonds_missing_per_nm2": 0.0, "shortest_distances_A": {"bicrystal": {"Ru–Ru": 2.53}, "bulk": {"Ru–Ru": 2.64}}}, "structure_at_7.6_guests_per_nm2": {"guest's_place_among_the_atoms_between_counted_from_0": 8, "repeat_in_the_plane_A": [[2.7041, 0.0, 0.0], [-1.352, 4.8633, 0.0]], "lower_crystal": {"fills_the_heights_below_A": 5.157, "vectors_A": [[-2.7041, 0.0, 0.0], [-1.3521, -4.8633, 0.0], [1.352, 1.1277, 2.0524]], "atoms_A": [["Ru", -2.031, 5.61, 6.355], ["Ru", -0.679, 4.118, 8.065]]}, "atoms_between_A": [["Ru", 0.673, 2.994, 6.012], ["Ru", 2.025, 0.748, 6.355], ["Ru", -0.679, 4.124, 8.06], ["Ru", 0.673, 1.88, 8.41], ["Ru", 2.025, 0.39, 10.129], ["Ru", -0.679, 3.012, 10.43], ["Ru", 0.673, 1.476, 12.146], ["Ru", 0.673, 4.139, 12.584], ["H", -0.679, 2.734, 12.671], ["Ru", 0.673, 0.438, 14.503], ["Ru", -0.679, 2.689, 14.612], ["Ru", 0.673, 4.14, 16.409], ["Ru", 0.673, 1.56, 16.788], ["Ru", -0.679, 3.038, 18.499], ["Ru", 2.025, 0.419, 18.823], ["Ru", 0.673, 1.907, 20.54], ["Ru", -0.679, 4.152, 20.881], ["Ru", 2.025, 0.779, 22.59], ["Ru", 0.673, 3.023, 22.935]], "upper_crystal": {"fills_the_heights_above_A": 23.789, "vectors_A": [[2.7041, 0.0, 0.0], [1.3521, 4.8633, 0.0], [-1.352, -1.1277, 2.0524]], "atoms_A": [["Ru", -0.679, 4.147, 20.881], ["Ru", -2.031, 5.639, 22.592]]}}, "run_times": ["r²SCAN relaxation between two leads, in our DFT code, 2 runs (30 to 31 atoms): 27 to 60 s each on 16 vCPUs (AMD EPYC).", "r²SCAN relaxation of a bicrystal and its third vector, in our DFT code, 4 runs (84 to 141 atoms): 10 to 19 s each on one H200.", "r²SCAN relaxation between two leads, in our DFT code, 2 runs (91 to 151 atoms): 15 to 18 s each on one H200.", "r²SCAN transmission in our DFT code, 2 runs (139 to 231 atoms): 758 to 5,540 s each on one H200.", "PBEsol transmission in our DFT code, 2 runs (139 to 231 atoms): 529 to 2,947 s each on one H200.", "transmission in our DFT code, with no result as it passed its time limit: 7,204 s on one H200.", "LAK transmission in our DFT code, in which at least one calculation stopped for want of memory (231 atoms): 453 s on 32 vCPUs (AMD EPYC).", "LAK transmission in our DFT code, 2 runs (139 to 231 atoms): 337 to 1,849 s each on one H200.", "r²SCAN transmission in our DFT code, 2 runs (46 to 47 atoms): 796 to 3,220 s each on 32 vCPUs (AMD EPYC).", "PBEsol transmission in our DFT code, 2 runs (46 to 47 atoms): 635 to 1,522 s each on 32 vCPUs (AMD EPYC).", "LAK transmission in our DFT code, 2 runs (46 to 47 atoms): 980 to 5,866 s each on 32 vCPUs (AMD EPYC, Intel Xeon).", "r²SCAN relaxation of a bicrystal and its third vector, in our DFT code, 2 runs (28 to 29 atoms): 21 to 68 s each on 16 vCPUs (AMD EPYC)."]}